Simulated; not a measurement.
{"formula": "KAgHfF6", "space_group": "P312", "property": "spin–orbit splittings at the band edges", "method": {"name": "r²SCAN with spin–orbit coupling", "program": "dft", "known_error": "In our tests on 11 semiconductors with no atom heavier than tellurium, r²SCAN's split-off energies were typically 5% under the measured ones (in Carrier and Wei, arXiv:cond-mat/0403409), while its gaps are usually too narrow, and its spin splittings have had only one test against measurement (Sakano et al., arXiv:1205.3005)."}, "notes": ["The bands, and so the gap, were made self-consistent with spin–orbit coupling, with no atom moved.", "The remaining notes are on the crystal's structure and ground state.", "r²SCAN puts Cu's and Ag's filled d levels too high, so such a compound's gap is typically 1 to 2 eV too narrow, and can close.", "With spin–orbit coupling a gap in r²SCAN is usually too narrow, so it needn't be nearer the real one than the gap without."], "structure": {"cell": {"a": 6.039, "c": 5.23}, "sites": [["K", "1a", 0, 0, 0], ["Ag", "1d", "1/3", "2/3", 0.5], ["Hf", "1f", "2/3", "1/3", 0.5], ["F", "6l", 0.3932, 0.0561, 0.715]], "relaxed_in": "r²SCAN", "starting_structure": "a calculated one from the Alexandria database"}, "values": {"r²SCAN_gap_without_the_coupling_eV": 3.82, "r²SCAN_gap_with_the_coupling_eV": 3.71, "valence_top_at": "A", "conduction_bottom_at": "Γ", "valence_spin_splitting_meV": 0, "valence_spin_splitting_coefficient_α_eV_Å": "under 0.05", "conduction_spin_splitting_meV": 0, "conduction_spin_splitting_coefficient_α_eV_Å": "under 0.05"}, "ground_state": {"method": "r²SCAN", "program": "dft", "energy_above_hull_meV_per_atom": 50, "magnetic_order": "none"}, "notes_on_the_results": {"notes": ["Without the coupling, neither edge is a threefold level that lies clear of the other bands, so no split-off energy is given.", "Spins at the valence edge: the band's two branches lie within 1 meV of each other. Near A they have no splitting that is linear in k, or one with a coefficient under 0.05 eV Å. The fit gives about 0.012, which is too small to be resolved here.", "Spins at the conduction edge: the band's two branches lie within 1 meV of each other. Near Γ they have no splitting that is linear in k, or one with a coefficient under 0.05 eV Å. The fit gives about 0.007, which is too small to be resolved here."]}, "run_times": {"this_property": ["r²SCAN+SOC single point with band energies (9 atoms, 80 k-points, with a search for the band edges over many further k-points): 16 s on 16 vCPUs (AMD EPYC)."]}}